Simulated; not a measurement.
{"formula": "K4BiPu3O12", "space_group": "P-1", "property": "magnetic ground state among collinear orders", "method": {"name": "r²SCAN+U (U = 1 eV on Pu)", "program": "dft", "known_error": "Our tests don't give its error for the magnetic order of a compound of Np or Pu, and it can choose the wrong order, or give one to a crystal that really has none."}, "notes": ["The moments are spins alone, and a site's is that within a sphere whose radius is about 0.4 of its atom's shortest bond.", "A label such as Pu3 counts that element's sites, in the structure's order.", "The values with spin–orbit coupling rest on a further run, with no atom moved and the spins started along c. All the others leave it out. A small change in an actinide's spin doesn't show that the coupling matters little.", "The crystal's structure is within 0.1 Å of space group I4/m.", "The moments on plutonium are the spins alone, without the orbital moment, which opposes the spin and is usually as large or larger. The real moments on plutonium, and their order, may be quite different, or they may vanish.", "The ground state's band edges weren't searched for again with spin–orbit coupling, so its gap with that may be too wide. The ground state's two gaps alone don't show whether spin–orbit coupling has inverted the bands.", "With spin–orbit coupling a gap in r²SCAN+U is usually too narrow, unless the bands are inverted, so it needn't be nearer the real one than the gap without.", "With a U, an order of the f orbitals can distort a crystal far more than it really does."], "caution": "Some of these results are doubtful; see the notes after them.", "structure": {"cell": {"a": 7.407, "b": 7.42, "c": 7.426, "alpha": 109.55, "beta": 109.45, "gamma": 109.29}, "sites": [["K", "1a", 0, 0, 0], ["K", "1e", 0.5, 0.5, 0], ["K", "1f", 0.5, 0, 0.5], ["K", "1g", 0, 0.5, 0.5], ["Bi", "1b", 0, 0, 0.5], ["Pu", "1c", 0, 0.5, 0], ["Pu", "1d", 0.5, 0, 0], ["Pu", "1h", 0.5, 0.5, 0.5], ["O", "2i", 0.0121, 0.2645, 0.7812], ["O", "2i", 0.2414, 0.5101, 0.2549], ["O", "2i", 0.2504, 0.7457, 0.9991], ["O", "2i", 0.2641, 0.982, 0.7498], ["O", "2i", 0.2724, 0.2712, 0.5039], ["O", "2i", 0.4822, 0.2342, 0.2232]], "relaxed_in": "r²SCAN+U (U = 1 eV on Pu)", "starting_structure": "a calculated one from the Alexandria database"}, "values": {"magnetic_order": "antiferromagnetic", "kind_of_order_is_decided_in_this_method": true, "net_moment_μB_per_formula_unit": 0.0, "site_moments_μB": {"Pu3": [2.72, -2.72], "Pu2": [2.09, -2.09], "Pu1": [2.17, -2.17], "O3": [0.07, -0.07], "O2": [0.11, -0.11], "O6": [0.08, -0.08], "O5": [0.14, -0.14], "O4": [0.11, -0.11], "O1": [0.12, -0.12]}, "with_spin_orbit": {"sizes_of_spin_moments_μB": {"Pu": {"from": 1.91, "to": 2.52}}}, "without_it_on_the_same_k_points": {"sizes_of_spin_moments_μB": {"Pu": {"from": 2.08, "to": 2.72}}}, "list_of_orders_from_another_structure_or_filling": [{"order": "spins opposed in 1/3 of the Pu–Pu pairs at 4.29 Å and half at 6.06 Å", "energy_meV_per_magnetic_atom": -15.1}, {"order": "the ground state's order (spins opposed in 1/3 of the Pu–Pu pairs at 4.29 Å and 2/3 at 6.06 Å)", "energy_meV_per_magnetic_atom": -9.7}, {"order": "parallel spins", "energy_meV_per_magnetic_atom": 0}, {"order": "spins opposed in 2/3 of the Pu–Pu pairs at 4.29 Å and 2/3 at 6.06 Å", "energy_meV_per_magnetic_atom": 4.0}, {"order": "spins opposed in all of the Pu–Pu pairs at 4.29 Å and none at 6.06 Å", "energy_meV_per_magnetic_atom": 45}]}, "ground_state": {"method": "r²SCAN+U", "program": "dft", "energy_above_hull_meV_per_atom": 33}, "notes_on_the_results": {"notes": ["By their coarse meshes of k-points, the list's energies can be several meV off.", "The runs in the list of orders had another structure, spin state or filling of the orbitals than the ground state, so their energies don't measure the coupling of its spins.", "The crystal's relaxation began in space group Im-3m with 20 atoms in the primitive cell, and didn't keep that symmetry.", "Spins are opposed in all of the Pu2–Pu3 pairs at 4.28 Å and in none of the Pu1–Pu3 pairs at 4.28 Å. The spins form alternating (−1 1 1) layers, 4.3 Å apart. In the usual cubic axes of the undistorted crystal, they are (100) layers. The pairs that O bridges at over 140° are Pu–O–Pu at 4.28 Å (173 to 178°), 1/3 opposed.", "This is the lowest state found from 11 collinear starts. The list's distances and energies, per Pu, are from rougher runs with fewer k-points, on the structure to which parallel spins first relaxed. With the two compared states relaxed and with the full k-points, this state lies 12.5 meV per Pu below parallel spins. The order that is lowest in the list has no final run to set against this one, so the pattern of the opposed spins is in doubt. The list leaves out further states, from +27 up. In the list, the states at 0 and +4.0 are metals.", "Parallel spins gain 50 meV per Pu by a distortion that changes the crystal's symmetry, to which an opposed order led, and the comparison allows for that. Much of that gain may come from another filling of the f orbitals, and not from the atoms' moves.", "The electrons with a U may settle in several states, and this is the lowest that a search found in this cell. The orbitals with a U have less symmetry than the starting structure, and the atoms were free to follow. A run that starts from free atoms' orbitals, with high parallel spins, ends instead in a metal. That lies 12 meV per atom above the lowest state that a search of the orbitals finds, with both on a starting guess that a learned potential had relaxed and DFT hadn't."]}}